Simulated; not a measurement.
{"formula": "CrNb3Se6", "space_group": "P6_322", "property": "Bader charges", "method": {"name": "r²SCAN, with Bader's analysis of the density", "program": "our DFT code", "known_error": "In our tests on over 100 crystals, our DFT code's and VASP's mean charges of an element differed by 0.01 e in the median, and by about 0.3 e at most, in perchlorates, where our DFT code's match a calculation with all the electrons."}, "notes": ["A Bader charge is not an oxidation state: in a salt it's usually smaller, and in an alloy it also counts how the atoms share the space.", "Our own script averages the atoms' charges, and gives any maximum of the density on a bond between two like atoms of a non-metal or metalloid to those atoms.", "Electrons between the atoms, as in an electride, count as an atom's unless the density has a maximum there.", "The remaining notes are on the crystal's structure and ground state.", "Without a U, r²SCAN can turn an insulating sulfide or selenide with moments into a metal, as r²SCAN did GaV₄S₈ in our tests, though most such metals had no gap in HSE06 either.", "r²SCAN can give a metal moments that are too large, or that the real one lacks, and can choose the wrong order."], "structure": {"cell": {"a": 6.041, "c": 12.855}, "sites": [["Cr", "2c", "1/3", "2/3", 0.25], ["Nb", "2a", 0, 0, 0], ["Nb", "4f", "1/3", "2/3", 0.5011], ["Se", "12i", 0.002, 0.3327, 0.8704]], "relaxed_in": "r²SCAN", "starting_structure": "a calculated one from the Materials Project"}, "values": {"mean_charges_e": {"Cr": 1.19, "Nb": 1.38, "Se": -0.89}, "mean_basin_volumes_Å3": {"Cr": 11.0, "Nb": 14.5, "Se": 24.8}}, "ground_state": {"method": "r²SCAN", "program": "our DFT code", "energy_above_hull_meV_per_atom": 0, "magnetic_order": "ferromagnetic"}, "run_times": {"this_property": ["Our DFT code, r²SCAN single point with Bader charges (20 atoms, 240 k-points, spin-polarised): 83 s on 16 vCPUs (AMD EPYC)."]}}